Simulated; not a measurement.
{"formula": "NaBr", "space_group": "Fm-3m", "property": "the cohesive energy, and the share of it that comes from correlation", "method": {"name": "AFQMC on cohesion, starting from the crystal as relaxed in r²SCAN+rVV10", "program": "Our DFT code; VASP 6.6.1", "as_run": ["Our DFT code calculated the energy by auxiliary-field quantum Monte Carlo (AFQMC) for the structure that r²SCAN+rVV10 relaxed, in a supercell of 8 atoms at one k-point, with a basis made from PBEsol's orbitals. VASP carried it to the infinite crystal by the random-phase approximation (RPA) on Hartree–Fock orbitals."], "by_quantity": ["cohesive energy: AFQMC"], "in_general": "Auxiliary-field quantum Monte Carlo (AFQMC), without a constraint, in a supercell of up to 168 electrons, carried to the infinite crystal by Hartree–Fock and the random-phase approximation (RPA). It leaves out vibrations and spin–orbit coupling. Our DFT code does the random walk, with harder atomic datasets than a ground state's, at their own cutoff. VASP gives Hartree–Fock and the RPA. Our own scripts choose the supercells, extrapolate in the basis and the k-mesh, and add the parts.", "caveats": ["The error is judged from tests against measurements, the walk's noise and the supercell's shape."]}, "notes": ["Our DFT code calculated the energy by auxiliary-field quantum Monte Carlo (AFQMC) for the structure that r²SCAN+rVV10 relaxed, in a supercell of 8 atoms at one k-point, with a basis made from PBEsol's orbitals. VASP carried it to the infinite crystal by the random-phase approximation (RPA) on Hartree–Fock orbitals.", "All of these leave out spin–orbit coupling, which lowers a free atom of Br. That would make a measured cohesive energy lower by up to 0.07 eV per atom, which the error doesn't include.", "The error is judged from tests against measurements, the walk's noise and the supercell's shape. Much of it cancels between two forms of one formula, whose corrections have differed by about 0.02 eV per atom in our runs. The walk had 182 orbitals, and was carried to a complete basis by walking with more for each electron in a cell of 2 atoms."], "caution": "Some of these results are doubtful; see the notes after them.", "values": {"cohesive_energy_by_AFQMC_in_eV_per_atom": 3.1, "correction_by_AFQMC_to_the_cohesive_energy_in_eV_per_atom": -0.01, "share_of_the_cohesive_energy_that_comes_from_correlation_in_%": 25}, "structure": {"cell": {"a": 5.897}, "sites": [["Na", "4a", 0, 0, 0], ["Br", "4b", 0.5, 0.5, 0.5]], "relaxed_in": "r²SCAN+rVV10", "starting_structure": "a measured one from the Crystallography Open Database"}, "notes_on_the_results": {"notes": ["Cohesive energy by AFQMC: 3.10 ± 0.06 eV per atom, from free atoms that are calculated in the same way, without zero-point motion.", "r²SCAN+rVV10 itself gives 3.11 eV per atom, so the correction by AFQMC is −0.01 ± 0.06.", "That correction is no more than its error, so it doesn't settle whether the two methods disagree.", "On the same structure, Hartree–Fock gives 2.31 eV per atom, and with the RPA's correlation on its orbitals it gives 2.93. The walk adds 0.17 to that, since the RPA overstates the free atoms' correlation more than the crystal's. So correlation gives 25 ± 1% of the cohesive energy."], "on_the_method": {"uncertainty_of_the_calculation": {"cohesive energy": "0.06 eV per atom"}}}, "run_times": {"this_calculation": ["Our DFT code, PBEsol ground state (2 atoms, 80 k-points): 1 s on 4 vCPUs (Intel Xeon).", "Our DFT code, free-projection AFQMC energy with its PBEsol orbitals (8 atoms, 1 k-point, 56 correlated electrons, 182 orbitals, statistical error of 0.4 meV per atom): 3.9 min on 32 vCPUs (Intel Xeon).", "Our DFT code, free-projection AFQMC energy with its PBEsol orbitals, 3 runs (2 atoms, 1 k-point, 14 correlated electrons): from 27 s (46 orbitals, statistical error of 0.9 meV per atom) to 5.0 min (161 orbitals, statistical error of 1.4 meV per atom) on 16 vCPUs (Intel Xeon), summing to 6.7 min."]}}